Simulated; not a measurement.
{"formula": "CuO", "space_group": "P4_2/mmc", "property": "band gap", "method": {"name": "HSE06, without phonons or spin–orbit coupling", "program": "dft", "known_error": "In our tests on nine magnetic oxides of copper, HSE06's gap was always wider than the measured one, by 1.4 eV on average."}, "notes": ["Whether the gap is direct is judged in the zone of the magnetic cell, which is twice as large as the crystal's primitive cell and folds its bands.", "Excitations within a partly filled d shell can absorb light far below this gap.", "The remaining notes are on the crystal's structure and ground state.", "r²SCAN binds monovalent Cu in oxides too weakly against divalent Cu and the metal, by about 0.1 eV for each Cu atom in our test against measurement. So it makes Cu₂O unstable against CuO and Cu, though the real one is stable.", "r²SCAN can choose the wrong magnetic order, or give one to a crystal that really has none."], "caution": "The crystal's structure or ground state is in some doubt; see the notes after the results.", "values": {"band_gap_eV": 2.71, "gap_type": "indirect", "least_direct_gap_eV": 3.09, "sizes_of_the_largest_moments_within_atomic_spheres_μB": {"Cu": 0.71}}, "measured": ["Measured on CuO (C2/c): ordered moment 0.64 μB (for Cu).", "Measured on CuO (phase not stated): ordered moment 0.68 μB (for Cu, very low temperature).", "Measured on CuO (C2/c): ordered moment 0.65 μB (for Cu)."], "structure": {"cell": {"a": 2.894, "c": 5.141}, "sites": [["Cu", "2c", 0, 0.5, 0], ["O", "2e", 0, 0, 0.25]], "relaxed_in": "r²SCAN", "starting_structure": "a calculated one from the Alexandria database"}, "ground_state": {"method": "r²SCAN", "program": "dft", "energy_above_hull_meV_per_atom": 9, "band_gap_eV": 0.4, "magnetic_order": "antiferromagnetic"}, "notes_on_the_results": {"notes": ["The remaining notes are on the crystal's structure and ground state.", "The crystal's relaxation began in space group Cccm with 4 atoms in the primitive cell, and ended within 0.03 Å of the higher symmetry of space group P4_2/mmc.", "The crystal lies 9 meV per atom above another structure of this formula, one from the Materials Project in space group C2/c. That structure was calculated in its measured magnetic order, which our search of orders doesn't reach."]}, "run_times": {"this_property": ["HSE06 single point with band energies (8 atoms, 75 k-points, bands at 6 k-points, spin-polarised): 22 s on 16 vCPUs (AMD EPYC)."]}}